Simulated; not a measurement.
{"formula": "CsRbIn2Cl8", "space_group": "I-4", "property": "band gap", "method": {"name": "HSE06, without phonons or spin–orbit coupling, but for the values that name the coupling", "program": "dft"}, "structure": {"cell": {"a": 7.131, "c": 15.53}, "sites": [["Cs", "2a", 0, 0, 0], ["Rb", "2c", 0, 0.5, 0.25], ["In", "2b", 0, 0, 0.5], ["In", "2d", 0, 0.5, 0.75], ["Cl", "8g", 0.1477, 0.2327, 0.4133], ["Cl", "8g", 0.163, 0.7281, 0.8332]], "relaxed_in": "r²SCAN+rVV10", "starting_structure": "a calculated one from the Alexandria database"}, "values": {"band_gap_eV": 5.19, "gap_type": "direct", "valence_top_at": "Γ", "conduction_bottom_at": "Γ", "least_direct_gap_eV": 5.19, "band_gap_with_spin_orbit_eV": 5.17}, "ground_state": {"method": "r²SCAN+rVV10", "program": "dft", "energy_above_hull_meV_per_atom": 52, "band_gap_eV": 4.31, "magnetic_order": "none"}, "notes_on_the_results": {"notes": ["The gap with spin–orbit coupling is HSE06's, less the 0.02 eV that the coupling takes from the gap in r²SCAN on this structure."], "on_the_method": {"known_error": "In our tests on ten ionic halides to which it gave 4 to 6 eV, HSE06 was 1.1 to 2.6 eV narrower than the measured band gap."}}, "run_times": {"this_property": ["HSE06 single point with band energies (12 atoms, 16 k-points, bands at 2 k-points): 13 s on 16 vCPUs (AMD EPYC).", "r²SCAN single point, 2 runs (12 atoms): 14 s (32 k-points) and 32 s (128 k-points) on 4 vCPUs (Intel Xeon).", "r²SCAN single point with band energies, 2 runs (12 atoms, 32 k-points): 14 s (bands at 3 k-points) and 25 s (bands at 24 k-points) on 4 vCPUs (Intel Xeon).", "r²SCAN+SOC single point with band energies (12 atoms, 32 k-points, with a search for the band edges over many further k-points): 45 s on 16 vCPUs (Intel Xeon).", "Together these used 21 vCPU-minutes.", "Of these, the runs added for a study of the band edges with spin–orbit coupling (methods run: r²SCAN, r²SCAN+SOC) used 18 vCPU-minutes.", "A calculation may also rest on runs that weren't added for it."]}}